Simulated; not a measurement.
{"formula": "Cr2S3", "space_group": "P-1", "property": "effective masses", "method": {"name": "r²SCAN without spin–orbit coupling or phonons, as the bare bands' conductivity masses, averaged over each edge's carriers at 300 K", "program": "The DFT code and BoltzTraP2 26.3.1", "known_error": "We have no test on magnets, whose masses depend strongly on the functional."}, "notes": ["A carrier's mass is the harmonic mean over directions.", "The distance to the next band is the least at one k-point, among the states within 0.1 eV of the edge.", "The moments are held in their order, which a real crystal may have lost at 300 K. Another order, even of nearly the same energy, can halve or double a heavy mass.", "Coordinates of k are in the reciprocal axes of the conventional cell.", "The remaining notes are on the crystal's structure and ground state.", "r²SCAN can choose the wrong magnetic order, or give one to a crystal that really has none."], "caution": "Some of these results are doubtful; see the notes after them.", "structure": {"cell": {"a": 6.533, "b": 6.896, "c": 8.126, "alpha": 90.56, "beta": 104.48, "gamma": 105}, "sites": [["Cr", "2i", -0.0022, 0.2568, 0.4774], ["Cr", "2i", 0.3149, 0.0678, 0.8399], ["Cr", "2i", 0.3231, 0.5933, 0.8255], ["Cr", "2i", 0.3281, 0.826, 0.3243], ["S", "2i", 0.0532, 0.7605, 0.8155], ["S", "2i", 0.0582, 0.2689, 0.7872], ["S", "2i", 0.2722, 0.57, 0.5233], ["S", "2i", 0.2756, 0.0652, 0.527], ["S", "2i", 0.3976, 0.0941, 0.1414], ["S", "2i", 0.4114, 0.6093, 0.1334]], "relaxed_in": "r²SCAN", "starting_structure": "a guess, made by putting other elements into another crystal's structure, and relaxing or resizing it with learned potentials"}, "values": {"electron_mass_mₑ": 2.0, "electron_masses_by_direction_mₑ": {"at 17° from [110]": 1.2, "at 16° from the normal to the ab plane": 1.9, "at 11° from [1−10]": 5.1}, "electron_density_of_states_mass_mₑ": 3.4, "effective_density_of_conduction_states_at_300_K_per_cm3": 1.6e+20, "conduction_bottom_at": "near k = (0.13, 0.33, −0.51)", "distance_to_the_next_conduction_band_of_its_spin_eV": 0.25, "hole_mass_mₑ": 1.7, "hole_masses_by_direction_mₑ": {"at 20° from [11−1]": 1.3, "at 21° from [1−10]": 1.9, "at 12° from [111]": 2.1}, "hole_density_of_states_mass_mₑ": 3.9, "effective_density_of_valence_states_at_300_K_per_cm3": 1.9e+20, "valence_top_at": "near k = (−0.04, 0.01, 0.3)", "distance_to_the_next_valence_band_of_its_spin_eV": 0.01}, "ground_state": {"method": "r²SCAN", "program": "dft", "energy_above_hull_meV_per_atom": 16, "magnetic_order": "antiferromagnetic"}, "notes_on_the_results": {"notes": ["HSE06 puts the conduction bottom at zone-boundary point k = (−0.5, 0.5, 0.5), so the electrons' masses may differ from these.", "HSE06 puts the valence top at Γ, so the holes' masses may differ from these.", "The gap of these bands, 0.84 eV, is well under HSE06's, 1.46, but HSE06 can overstate the gaps of such compounds, so either may be the nearer.", "The remaining notes are on the crystal's structure and ground state.", "The crystal lies 16 meV per atom above another structure of this formula, a measured one (COD 9007441) in space group R-3.", "Against the structure on which the magnetic orders were first compared, the lowest one's relaxation strains the crystal by up to 1.4% and shifts atoms by up to 0.11 Å.", "Without a U, the gap in r²SCAN of a compound with moments on an open d shell can be several times too narrow."]}, "run_times": {"this_property": ["r²SCAN single point with band energies, 6 runs (20 atoms, 120 k-points, spin-polarised): from 34 s (bands at 2 k-points) to 2.2 min (bands at 320 k-points) on 16 vCPUs (AMD EPYC), summing to 7.8 min.", "BoltzTraP2, band interpolation and Boltzmann transport (20 atoms, 14 bands, 598 irreducible k-points): 15 s on 4 vCPUs (AMD EPYC).", "Together these used 2.1 vCPU-hours."]}}